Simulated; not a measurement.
{"formula": "SrAl4", "space_group": "I4/mmm", "property": "relaxed structure and formation energy", "method": {"name": "r²SCAN", "program": "dft", "known_error": "On alloys and other crystals with few anions or none in our tests, it missed measured formation enthalpies by 0.05 eV per atom and volumes by 1.5% on average."}, "notes": ["A learned potential took the relaxation's first steps, and DFT finished it. No distortion of lower symmetry was looked for, except any that an order of spins or orbitals brings, so the crystal may be unstable against one.", "The hull is built from a list of measured and predicted phases of these elements, in the same method. Most of those were relaxed by a learned potential and then loosely by DFT, which in a few left the potential's cell as it was.", "The states at the Fermi level are averaged over about 0.1 eV.", "A label such as Al1 counts that element's sites, in the structure's order.", "The formation energy is relative to fcc Sr (ferromagnetic in r²SCAN, unlike the real metal; the moments lower it by about 8 meV per atom) and fcc Al."], "structure": {"cell": {"a": 4.455, "c": 11.207}, "sites": [["Sr", "2a", 0, 0, 0], ["Al", "4d", 0, 0.5, 0.25], ["Al", "4e", 0, 0, 0.3833]], "relaxed_in": "r²SCAN", "before_relaxation": {"source": "a calculated one from the Materials Project", "space_group": "I4/mmm", "cell": {"a": 4.444, "c": 11.21}, "sites": [["Sr", "2a", 0, 0, 0], ["Al", "4d", 0, 0.5, 0.25], ["Al", "4e", 0, 0, 0.383]]}}, "values": {"formation_energy_eV_per_atom": -0.26, "energy_above_hull_meV_per_atom": 0, "cohesive_energy_eV_per_atom": 3.49, "band_gap_eV": 0.0, "states_at_fermi_level_per_eV_per_atom": 0.25, "unenhanced_sommerfeld_coefficient_mJ_per_K2_per_mol_of_atoms": 0.58, "density_g_per_cm3": 2.92, "volume_Å3_per_atom": 22.24, "magnetic_order": "none", "dimensions_of_bonding": 3, "is_polar": false, "nearest_neighbours_Å": {"Al–Al": 2.62, "Sr–Al": 3.41}, "neighbours": {"Sr": "16 Al (8 at 3.41 and 8 at 3.58 Å)", "Al1": "8 Al (4 at 2.68 and 4 at 3.15 Å) and 4 Sr at 3.58 Å [distorted cuboctahedron]", "Al2": "5 Al (1 at 2.62 and 4 at 2.68 Å) and 4 Sr at 3.41 Å"}, "lowest_mixture_of_other_formulas": [{"formula": "Sr3Al8", "space_group": "Immm", "share_of_atoms": 0.733, "formation_energy_eV_per_atom": -0.262, "structure_is_from": "OQMD"}, {"formula": "Al", "share_of_atoms": 0.267}], "energy_above_that_mixture_meV_per_atom": -68}, "measured": ["The measured work function is 3.05 eV, on the (001) face, at room temperature, by ultraviolet photoemission, on a film (Schlipf et al., Physical Review B, 2013).", "Measured: density 2.948 g/cm³ (X-ray density)."], "notes_on_the_results": {"notes": ["Learned potentials relaxed some other structures of this formula and put them higher, and DFT didn't calculate them. The nearest is in space group C2/m, and is estimated to lie about 100 meV per atom higher.", "The relaxed crystal is itself among the listed phases, one from the Materials Project, and the Materials Project or the COD lists a sample in its space group.", "No moments survive from a start with parallel spins.", "It has no gap, as the valence and conduction bands overlap, by at least 0.62 eV."]}, "run_times": {"relaxation_and_ground_state": ["The learned potential PET-MAD, first guess at the structure, which DFT may not use (5 atoms): 9 s on 4 vCPUs (Intel Xeon).", "r²SCAN single point, 4 runs (5 atoms): from 2 s (288 k-points, light settings) to 6 s (288 k-points, spin-polarised, light settings) on 4 vCPUs, summing to 15 s.", "r²SCAN relaxation, 2 runs (5 atoms): 12 s (400 k-points, 4 steps) and 20 s (200 k-points, 5 steps) on 4 vCPUs.", "r²SCAN single point with band energies, 4 runs (5 atoms, 400 k-points): from 5 s (bands at 74 k-points) to 11 s (bands at 558 k-points) on 4 vCPUs (Intel Xeon 6975P-C), summing to 28 s.", "Together these used 5.6 vCPU-minutes."]}}